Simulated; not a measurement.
{"material": "an amorphous solid of 25.0% Ge, 25.0% Sb, 50.0% Te by atoms", "nominal_atomic_percent": {"Ge": 25.0, "Sb": 25.0, "Te": 50.0}, "how_its_cells_were_made": "A learned potential (a NEP) cooled 6 melts of about 96 atoms (starting temperature 1200 K) at 0.7 to 6.3 K/ps, under 0.3 GPa, and another, PET-MAD, annealed them. VASP, in r²SCAN+rVV10 without spin, then relaxed each glass's atoms and volume at 0 K. The melts were cooled under a load, which was chosen to bring six trial glasses near their measured densities. So fast a quench leaves more disorder than a real glass has, and the composition may really crystallise or unmix.", "cell": "Number 1 of 6. One cell's values scatter about the glass's.", "atoms_in_the_cell": {"Ge": 24, "Sb": 24, "Te": 48}, "structure": {"method": "A learned potential's quench, last relaxed in r²SCAN+rVV10 by our DFT code.", "cubic_cell_side_angstrom": 14.571, "positions_angstrom": {"Ge": [[0.6, 3.69, 3.76], [11.97, 10.16, 7.03], [10.91, 6.51, 6.99], [5.33, 12.64, 2.28], [8.85, 5.5, 9.8], [14.07, 13.05, 7.12], [2.87, 2.44, 12.62], [12.82, 7.58, 3.67], [0.32, 1.41, 0.28], [4.05, 9.01, 3.11], [1.08, 6.47, 6.7], [6.5, 3.63, 4.16], [10.63, 4.43, 3.6], [0.96, 14.39, 5.5], [8.22, 7.48, 3.38], [4.82, 7.33, 4.84], [1.72, 8.65, 2.27], [2.22, 5.57, 13.8], [5.24, 5.76, 7.89], [7.44, 7.33, 12.48], [2.99, 13.04, 8.6], [10.26, 13.1, 5.5], [2.11, 9.32, 13.12], [11.22, 12.85, 13.26]], "Sb": [[7.51, 1.17, 5.08], [8.2, 0.1, 2.47], [7.06, 14.54, 8.45], [12.97, 5.41, 10.19], [2.18, 2.41, 7.98], [7.51, 7.23, 8.13], [6.09, 11.83, 5.82], [5.75, 9.23, 1.0], [9.84, 12.09, 10.23], [11.54, 10.37, 12.22], [5.81, 14.12, 11.06], [2.2, 2.12, 2.18], [8.53, 13.02, 13.91], [9.54, 0.47, 9.87], [10.16, 2.17, 5.54], [12.85, 5.37, 14.48], [11.36, 10.48, 1.8], [0.98, 10.62, 0.61], [8.47, 5.58, 0.15], [4.87, 3.53, 6.49], [0.83, 9.6, 9.61], [0.37, 13.63, 11.47], [10.64, 1.93, 0.24], [4.58, 5.47, 10.48]], "Te": [[5.2, 0.61, 2.22], [2.76, 11.03, 11.26], [4.15, 7.76, 13.7], [12.37, 0.33, 12.07], [7.05, 4.65, 11.68], [2.46, 0.03, 13.48], [4.51, 11.7, 0.01], [7.81, 11.81, 2.97], [4.16, 2.34, 10.29], [5.16, 11.42, 8.45], [2.62, 4.99, 4.98], [1.08, 4.99, 9.12], [10.61, 6.69, 1.77], [3.47, 0.08, 6.42], [10.74, 8.63, 5.16], [12.65, 11.93, 5.02], [10.76, 4.05, 12.96], [9.89, 7.35, 11.38], [12.75, 3.2, 1.78], [11.24, 0.21, 7.46], [7.76, 0.97, 12.57], [0.05, 0.96, 9.38], [13.18, 9.12, 14.56], [0.51, 7.6, 12.03], [6.83, 9.07, 5.53], [9.41, 9.98, 14.36], [1.01, 6.17, 1.6], [0.41, 3.51, 12.9], [11.11, 0.43, 3.52], [12.42, 12.98, 0.98], [10.84, 3.87, 8.97], [8.37, 5.4, 5.18], [13.32, 11.51, 9.94], [14.43, 2.17, 5.88], [0.47, 8.9, 4.55], [9.38, 10.91, 7.75], [12.68, 7.8, 8.7], [7.39, 11.61, 11.65], [1.16, 14.14, 2.91], [4.26, 3.79, 14.38], [1.53, 11.24, 7.15], [3.49, 7.73, 7.32], [7.36, 2.77, 8.2], [6.19, 6.27, 1.95], [8.44, 3.14, 1.62], [5.89, 8.2, 10.32], [12.73, 5.36, 5.26], [3.72, 11.48, 4.14]]}}, "density": {"method": "The volume that VASP's r²SCAN+rVV10 gave after the learned potential's quench.", "known_error": "It was about 4% under the measured density in 32 chalcogenide glasses and films.", "g_per_cm3": 5.79}, "thermal_conductivity": {"method": "Calculated by the harmonic theory of Allen and Feldman, in r²SCAN+rVV10 without spin, by our plane-wave PAW DFT code. That relaxed the cell's atoms again at its volume, to 0.003 eV/Å, and found its force constants by perturbation theory, at 300 eV and Γ. They were interpolated to 4×4×4 wavevectors. The long-ranged forces of the Born charges are left out in this cell, where the filled and empty levels at that k-point, which may be a defect's, lie within 0.5 eV, and the levels there are smeared by 0.05 eV. A mode's diffusivity sums its couplings to the others by the heat flux, and we gave that sum's delta function a Gaussian's standard deviation of 0.31 meV, which is four spacings of the lower half of the modes. The modes have Bose–Einstein statistics, and the structure is frozen at every temperature. Anharmonicity, the long free paths of sound waves, any electrons' heat and a film's interfaces are left out.", "known_error": "It usually reads low, and it failed its check on changes. For about 35 chalcogenide glasses and films at room temperature, it gave a median of about 0.75 of the measured value, and 0.6 to 1.15 for eight in ten. Most bulk selenides read about 0.7, as did Ge₂Sb₂Te₅, the best-measured film, while one laboratory's films and two Te-rich glasses mostly read high. It followed the changes among bulk Ge–Ga–Se glasses, but among like tellurides it did worse than assuming none. Other temperatures are unchecked, and many such glasses soften or crystallise below 600 K.", "cautions": ["Some of these results are doubtful; see the notes after them."], "at_300_k_w_per_m_k": 0.151, "along_x_y_and_z_at_300_k_w_per_m_k": [0.147, 0.146, 0.159], "by_temperature_w_per_m_k": {"100 K": 0.141, "150 K": 0.147, "200 K": 0.149, "250 K": 0.15, "300 K": 0.151, "400 K": 0.151, "500 K": 0.152, "600 K": 0.152}, "notes_on_the_results": {"cautions": ["In this cell, some interpolated modes away from Γ are imaginary, and are left out."]}}, "notes_on_the_results": {"remarks": ["3 of the 6 melts showed Bragg peaks at first, and ended amorphous only when cooled again, faster."]}, "run_times": ["r²SCAN+rVV10 relaxation, perturbation theory and Allen–Feldman sums in our DFT code (96 atoms): 962 s on 16 vCPUs (AMD EPYC)."]}